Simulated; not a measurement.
{"formula": "Mg2Ir3P", "space_group": "R-3m", "property": "electric field gradients and quadrupole couplings", "method": {"name": "r²SCAN", "program": "dft", "known_error": "These runs use's own PAW data, which differ from the ground state's."}, "notes": ["The gradients are for atoms at rest. Vzz is the tensor's principal value of largest size. A coupling is the size of eQVzz/h, for the isotope's tabulated quadrupole moment Q (Stone, IAEA, INDC(NDS)-0833, 2021).", "Spin–orbit coupling is left out, which can move the gradients at and beside Ir. In our tests it moved some heavy elements' by next to nothing, and Bi's in Bi₂Se₃ by over half."], "caution": "Some of these results are doubtful; see the notes after them.", "structure": {"cell": {"a": 5.373, "c": 10.936}, "sites": [["Mg", "6c", 0, 0, 0.375], ["Ir", "9d", 0.5, 0, 0.5], ["P", "3a", 0, 0, 0]], "relaxed_in": "r²SCAN", "starting_structure": "a calculated one from the Alexandria database"}, "values": {"sites": {"Mg": {"Vzz_1e21_V_per_m2": -1.29, "asymmetry": 0.0, "isotope": "25Mg", "quadrupole_coupling_size_MHz": 6.22, "highest_NQR_line_MHz": 1.87}, "Ir": {"Vzz_1e21_V_per_m2": -21.2, "asymmetry": 0.35, "Vzz_axis": "at 54° to its shortest bond (to P)", "isotope": "191Ir", "quadrupole_coupling_size_MHz": 419, "highest_NQR_line_MHz": 214}, "P": {"Vzz_1e21_V_per_m2": -2.33, "asymmetry": 0.0}}}, "ground_state": {"method": "r²SCAN", "program": "dft", "energy_above_hull_meV_per_atom": 24, "magnetic_order": "none"}, "notes_on_the_results": {"notes": ["By Löwdin's projections in the DFT code, Ir's d orbitals hold 8.31 electrons, and dxy + dx²−y² − (dxz + dyz)/2 − dz² is +0.25, with z along the axis of Vzz. These counts move charge from anions to cations, so they compare only between sites with like neighbours, and to about 0.03 electron. A positive imbalance makes Vzz more positive, but uneven p orbitals, which aren't counted, often outweigh it.", "The gradient at Ir is less sure than the known error says.", "At Mg and P, a coarser mesh of k-points may change the gradient by up to a quarter, or by 0.04 × 10²¹ V/m² where it is small."]}, "run_times": {"this_property": ["r²SCAN single point with electric field gradients (6 atoms, 17×17×17 k-mesh): 73 s on 4 vCPUs (Intel Xeon).", "r²SCAN single point with electric field gradients on a coarser k-mesh as a check (6 atoms, 13×13×13 k-mesh): 18 s on 4 vCPUs (Intel Xeon).", "r²SCAN single point (6 atoms, 11×11×11 k-mesh): 15 s on 4 vCPUs (AMD EPYC).", "Together these used 7.1 vCPU-minutes."]}}